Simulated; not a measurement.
{"formula": "Sr6ScAl(BO3)6", "space_group": "R-3", "property": "band gap", "method": {"name": "HSE06, without phonons or spin–orbit coupling, but for the values that name the coupling", "program": "dft"}, "notes": ["HSE06's band edges were sought on its k-mesh, at points where the ground state's bands lie at or near their edges, and where its own levels pointed to a narrower gap. So a place that symmetry doesn't fix is usually taken from those bands, and is only rough.", "Coordinates of k are in the reciprocal axes of the conventional cell."], "structure": {"cell": {"a": 12.04, "c": 9.003}, "sites": [["Sr", "18f", 0.0402, 0.4727, 0.3049], ["Sc", "3a", 0, 0, 0], ["Al", "3b", 0, 0, 0.5], ["B", "18f", 0.0559, 0.1864, 0.2388], ["O", "18f", 0.0105, 0.2641, 0.1915], ["O", "18f", 0.028, 0.8755, 0.1428], ["O", "18f", 0.044, 0.1502, 0.3862]], "relaxed_in": "r²SCAN", "starting_structure": "a calculated one from the Materials Cloud three-dimensional crystals database, as copied in the data set Massive Atomic Diversity"}, "values": {"band_gap_eV": 6.9, "gap_type": "indirect", "valence_top_at": "near k = (0.67, −0.56, 0.17)", "conduction_bottom_at": "zone-boundary point k = (0.5, 0, 0.5)", "least_direct_gap_eV": 6.93, "least_direct_gap_at": "near k = (0.74, −0.37, 0.06)", "band_gap_with_spin_orbit_eV": 6.9}, "ground_state": {"method": "r²SCAN", "program": "dft", "energy_above_hull_meV_per_atom": 0, "band_gap_eV": 5.38, "magnetic_order": "none"}, "notes_on_the_results": {"notes": ["Spin–orbit coupling doesn't change the gap in r²SCAN on this structure, and so is taken not to change HSE06's."], "on_the_method": {"known_error": "In our tests on 19 crystals other than halides to which it gave over 6 eV, HSE06 missed the measured gap, mostly an edge of absorption, by 0.65 eV on average, and was usually too narrow."}}, "run_times": {"this_property": ["HSE06 single point with band energies (32 atoms, 3×3×3 k-mesh, bands at 4 k-points): 88 s on 16 vCPUs (AMD EPYC).", "r²SCAN+SOC single point with band energies (32 atoms, 3×3×3 k-mesh, with a search for the band edges): 7.5 min on 16 vCPUs (AMD EPYC).", "Together these used 2.4 vCPU-hours.", "Of these, the runs added for a study of the band edges with spin–orbit coupling used 2.0 vCPU-hours."]}}